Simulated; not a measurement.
{"formula": "K3NpO4(OH)2·2H2O", "space_group": "P2_1/c", "property": "surface energy and band edges", "of": {"face": "(0 0 1)", "termination": "O2H, with H at 0.14 Å beneath it as cut"}, "method": {"name": "r²SCAN on a slab, with HSE06 for the band edges that are marked so", "program": "dft", "known_error": "In our tests on ten faces, ionisation energies were on average 0.4 eV off in HSE06 and 0.8 in r²SCAN, and up to 1.1 and 1.7 too low (MgO), and seven faces' affinities 0.3 and 0.4 eV off on average, and up to 0.9 and 1.2; the surface energy is untested."}, "notes": ["The band edges are the crystal's own, and leave out the face's states in the gap.", "The cut breaks 12.3 K–O (2.77 to 2.87 Å) and 3.1 Np–O (2.39 Å) bonds per nm², for the two new faces together.", "The slab is bare and stoichiometric. A learned potential (PET-OMat) chose its cut and starting positions, from which r²SCAN relaxed it, with its middle held. A reconstruction may have been missed.", "The remaining notes are on the crystal's structure and ground state.", "Where empty 5f levels set the gap, that in r²SCAN can be far narrower than a hybrid functional's, and we haven't tested it against measurement.", "With spin–orbit coupling a gap in r²SCAN is usually too narrow, so it needn't be nearer the real one than the gap without."], "caution": "Some of these results are doubtful; see the notes after them.", "structure": {"cell": {"a": 7.8, "b": 8.35, "c": 7.712, "beta": 119.4}, "sites": [["K", "2a", 0, 0, 0], ["K", "4e", 0.4133, 0.1943, 0.4595], ["Np", "2c", 0, 0, 0.5], ["O", "4e", 0.1347, 0.1954, 0.5793], ["O", "4e", 0.1714, 0.5657, 0.903], ["O", "4e", 0.224, 0.6048, 0.3206], ["O", "4e", 0.4467, 0.5025, 0.6879], ["H", "4e", 0.1916, 0.7155, 0.3328], ["H", "4e", 0.3634, 0.5406, 0.5479], ["H", "4e", 0.4306, 0.5378, 0.3032]], "relaxed_in": "r²SCAN", "starting_structure": "a calculated one from the Materials Project", "slab": {"atoms": 108, "thickness_A": 20.2, "surface_cell": {"a": 7.8, "b": 8.35, "gamma": 90.0}}}, "values": {"surface_energy_J_per_m2": 0.46, "ionisation_energy_eV": 5.92, "electron_affinity_eV": 4.11, "ionisation_energy_hse06_eV": 6.83, "electron_affinity_hse06_eV": 3.11, "gap_at_face_eV": 1.66, "empty_surface_states_below_conduction_bottom_eV": 0.15, "tensile_surface_stress_averaged_over_directions_N_per_m": 0.2, "outer_atoms_move_out_from_slab_middle_A": {"O": -0.04, "H": 0.07}}, "ground_state": {"method": "r²SCAN", "program": "dft", "energy_above_hull_meV_per_atom": 0, "magnetic_order": "none"}, "notes_on_the_results": {"notes": ["Relaxing moves H atoms by up to 1.3 Å, so the values are of a face that has rearranged, and may no longer end as it was cut.", "The band edges in HSE06 rest on its gap for the crystal, of 3.71 eV. Spin–orbit coupling, which is left out, may narrow this gap, as it does those of UO₃'s forms by 0.4 to 1.0 eV (Wei et al., 2025). Without it, HSE06's gaps for four of those are 0.3 to 1.3 eV wider than the measured ones.", "The values leave out spin–orbit coupling, which takes the crystal's gap from 1.81 to 1.49 eV, and can move both band edges.", "Another cut of this face, which the learned potential puts about as low or lower, wasn't calculated to the end or failed a check."]}, "run_times": {"this_property": ["The learned potential PET-OMat, first guess at the structure, which DFT may not use (36 atoms): 14 s on 4 vCPUs (AMD EPYC).", "The learned potential PET-OMat, screening and relaxations of candidate slabs, 4 runs: from 2.8 min (at most 128 atoms, 1 face) to 13 min (at most 128 atoms, 12 faces) on 16 vCPUs, summing to 27 min.", "r²SCAN relaxation in a fixed cell, 7 runs (cell with vacuum): from 2.6 min (72 atoms, 6 k-points, 12 steps) to 30 min (72 atoms, 6 k-points, 31 steps) on 16 vCPUs, summing to 73 min.", "r²SCAN single point, 12 runs: from 6 s (36 atoms, 36 k-points) to 3.9 min (108 atoms, 9 k-points, cell with vacuum) on 16 vCPUs, summing to 15 min.", "r²SCAN single point (36 atoms, 3×3×3 k-mesh): 30 s on 4 vCPUs (Intel Xeon).", "r²SCAN single point with band energies, 3 runs (108 atoms, 9 k-points, cell with vacuum): from 3.1 min (bands at 16 k-points) to 8.8 min (bands at 20 k-points) on 16 vCPUs, summing to 15 min.", "r²SCAN single point with band energies, 2 runs (36 atoms, bands at 1 k-point): 40 s (20 k-points) and 42 s (3×3×3 k-mesh) on 4 vCPUs (Intel Xeon).", "HSE06 single point with band energies (36 atoms, 3×3×3 k-mesh, bands at 2 k-points): 4.3 min on 16 vCPUs (Intel Xeon).", "HSE06 single point, 3 runs (72 atoms, 4 k-points, cell with vacuum): 20 to 32 min each on 16 vCPUs, summing to 81 min.", "Together these used 58 vCPU-hours.", "These runs were for 4 cuts of its faces together."]}}